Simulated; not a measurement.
{"formula": "ThI2Br2", "space_group": "C2/m", "property": "effective masses", "method": {"name": "r²SCAN+rVV10 without spin–orbit coupling or phonons, as the bare bands' conductivity masses, averaged over each edge's carriers at 300 K", "program": "The DFT code and BoltzTraP2 26.3.1"}, "notes": ["The layers lie in the ab plane.", "A carrier's mass is the harmonic mean over directions.", "The distance to the next band is the least at one k-point, among the states within 0.1 eV of the edge.", "In reality an actinide's 5f bands are much changed by spin–orbit coupling and by correlation, which are left out, so the figures for any edge that is made of them are only a rough guide.", "Coordinates of k are in the reciprocal axes of the conventional cell.", "The remaining notes are on the crystal's structure and ground state.", "The gap of a halide in r²SCAN+rVV10 is typically 25 to 35% too narrow, by our tests."], "caution": "Some of these results are doubtful; see the notes after them.", "values": {"electron_mass_mₑ": 4.9, "electron_masses_by_direction_mₑ": {"at 10° from c": 2.9, "along b": 5.0, "at 10° from the normal to the bc plane": 14}, "electron_mass_within_layers_mₑ": 6.5, "electron_density_of_states_mass_mₑ": 5.2, "effective_density_of_conduction_states_at_300_K_per_cm3": 3e+20, "conduction_bottom_at": "zone-boundary point k = (1, 0, −0.5)", "distance_to_the_next_conduction_band_eV": 0.07, "hole_mass_mₑ": 1.4, "hole_masses_by_direction_mₑ": {"at 16° from a": 0.89, "along b": 1.1, "at 16° from the normal to the ab plane": 7.6}, "hole_mass_within_layers_mₑ": 1.0, "hole_density_of_states_mass_mₑ": 2.2, "effective_density_of_valence_states_at_300_K_per_cm3": 8.2e+19, "valence_top_at": "Γ", "distance_to_the_next_valence_band_eV": 0.07}, "structure": {"cell": {"a": 11.614, "b": 9.693, "c": 7.144, "beta": 100.43}, "sites": [["Th", "4i", 0.1916, 0, 0.4399], ["I", "8j", 0.1259, 0.306, 0.2973], ["Br", "4i", 0.0617, 0, 0.7574], ["Br", "4i", 0.3253, 0, 0.1666]], "relaxed_in": "r²SCAN+rVV10", "starting_structure": "a calculated one, made by putting other elements into a structure from the Materials Project or the Crystallography Open Database and relaxing it with the learned potential PET-OMat"}, "ground_state": {"method": "r²SCAN+rVV10", "program": "dft", "energy_above_hull_meV_per_atom": 42, "magnetic_order": "none"}, "notes_on_the_results": {"on_the_method": {"known_error": "We have no test on bands as narrow as its electrons', whose masses depend strongly on the functional, and whose real carriers often hop as small polarons."}}, "run_times": {"this_property": ["r²SCAN+rVV10 single point with band energies, 5 runs (10 atoms, 24 k-points): from 9 s (bands at 46 k-points) to 26 s (bands at 320 k-points) on 16 vCPUs, summing to 95 s.", "r²SCAN+rVV10 single point with band energies (10 atoms, 24 k-points, bands at 1 k-point): 11 s on 4 vCPUs (Intel Xeon).", "BoltzTraP2, band interpolation and Boltzmann transport (10 atoms, 14 bands, 555 irreducible k-points): 6 s on 4 vCPUs (Intel Xeon).", "Together these used 26 vCPU-minutes."]}}